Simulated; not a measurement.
{"fragment": "PF2", "formula": "PF2", "face": "Rh(100)", "about": "Part of a network of reactions for the thermal atomic layer deposition of Rh on itself. The slab was cut from the crystal at rev-vdW-DF2's lattice (a = 3.811 Å), and is 7.6 Å thick, with its lowest 60% of atoms held. In rev-vdW-DF2 its surface energy is 14% above that of the lowest face that was tried, (111). In rev-vdW-DF2's tests of this slab with Cl, CO and an adatom, a finer k-mesh than the energies' moved an energy of adsorption by up to 0.01 eV (0.6%), a wider cell (where the site was the same) by 0.007 eV (0.4%), and more held layers by 0.02 eV (1.1%), where the percentages are of those energies' mean size.", "method": "Plane-wave PAW DFT. rev-vdW-DF2 made the structures and vibrations, from starts that learned potentials proposed, and r²SCAN+rVV10, optB88-vdW and RPBE are single points on those structures. optB88-vdW is close kin to rev-vdW-DF2, so their agreement shows little, and RPBE has no dispersion, so it binds large fragments too weakly. A star marks what is adsorbed. Each fragment is alone in its cell on a clean face, where a film that grows is crowded and rough. Energies are electronic, with no zero-point energy unless they say so. The slab is Rh80, with its lowest 48 atoms held, in a cell of 1.16 nm² by 22.5 Å, with a dipole correction. Its k-mesh is 2×2 shifted for structures and 3×3 for energies, which are extrapolated from a Gaussian smearing of 0.2 eV. Each energy had a search for lower electronic states. rev-vdW-DF2's also tested for a magnet, and the other methods have spin only where it found one. Free molecules and solids were relaxed in rev-vdW-DF2 too, in cells and meshes of their own, and each method has one cutoff for them and the slab. Atoms count as bonded within 1.22 times the sum of their covalent radii plus 0.1 Å, and hollows of different stacking aren't told apart. Wavenumbers are with the slab held still, so by the reduced mass the stretch of a bond to one of its atoms is too low, by up to about half where that atom is much the lighter.", "search": "The learned potential PET-MAD relaxed 112 starts, which were made by docking it at random sites. It then tried 64 changes to the lowest. Another learned potential relaxed 144 more starts. DFT relaxed 3 of the proposed structures.", "known_errors": ["Against 9 binding energies of H, O and small molecules on Ru, Rh and Ir, derived from measurements, the mean absolute error was 0.33 eV (29% of the mean size) in rev-vdW-DF2, 0.49 (43%) in r²SCAN+rVV10, 0.33 (29%) in optB88-vdW and 0.29 (25%) in RPBE. In rev-vdW-DF2, all of them were too strong. RPBE's error is mostly that of NH₃ and two alkanes, which it binds too weakly or not at all. In rev-vdW-DF2, 7 differences between them of over 0.2 eV (0.61 on average) were 25% off, and 100% had the right sign. So rev-vdW-DF2 missed our pass mark (0.2 eV and 25%, with differences under 50% off and 85% right in sign). Trends between faces are barely tested. No measured case had a halogen, a precursor or a large ligand, or was on Mo or a compound.", "A random 75 early fragments were searched again, about three times as hard and from another seed. In rev-vdW-DF2 that found a state over 0.1 eV lower (3% of a mean formation energy) in 6 of them, by at most 0.8 eV. The larger ones among them had had about 50 to 65 starts on PET-MAD, where later ones have 112."], "formation_energy_eV": {"reaction": "2 HF(g) + PH3(g) → PF2* + 2.5 H2(g)", "rev-vdW-DF2": -3.07, "r²SCAN+rVV10": -3.44, "optB88-vdW": -3.07, "RPBE": -2.19, "range": "1.25 eV, 42% of their mean size (0.37 eV without RPBE)", "signs": "agree"}, "in_rev-vdW-DF2": {"bonded": "P to 4 Rh", "bonds_to_the_slab_Å": {"P2–Rh(s)": [2.33, 2.33, 2.48, 2.48]}, "own_bonds_Å": {"F1–P2": 1.63, "P2–F3": 1.63}, "bader_charge_e": -0.1, "bader_charges_e": {"F1": -0.78, "P2": 1.46, "F3": -0.78}, "work_function_eV": {"clean": 5.37, "with_it": 5.72}, "d_band_centre_of_the_bonded_atoms_when_clean_eV": -1.69, "largest_move_of_a_slab_atom_Å": 0.12, "wavenumbers_cm-1": "77 98 116 121 205 294 419 671 720", "poses_and_their_eV_above_it_on_the_structures_mesh": [["P to 4 Rh", 0.0], ["P to 2 Rh", 0.03]], "structure_Å": "F1 0.00 0.00 2.68; P2 -0.80 -0.82 1.52; F3 -1.61 -1.63 2.68; Rh(s) -2.19 -2.20 -0.01; Rh(s) -2.12 0.50 0.11; Rh(s) 0.51 -2.13 0.11; Rh(s) 0.58 0.57 -0.01"}, "run_times": ["a search for a fragment's poses with the learned potential PET-MAD (83 atoms): 447 s on 16 vCPUs (AMD EPYC).", "relaxations with a learned potential, and not DFT (83 atoms): 21 s on one shared H100.", "rev-vdW-DF2 relaxation of a slab, 4 runs (80 to 83 atoms): 67 to 143 s each on 16 vCPUs (AMD EPYC, Intel Xeon).", "rev-vdW-DF2 single point on a slab, with a search for lower electronic states, 4 runs (80 to 83 atoms): 26 to 721 s each on 16 vCPUs (AMD EPYC, Intel Xeon).", "r²SCAN+rVV10 single point on a slab, with a search for lower electronic states, 2 runs (80 to 83 atoms): 309 to 400 s each on 16 vCPUs (Intel Xeon).", "optB88-vdW single point on a slab, with a search for lower electronic states, 2 runs (80 to 83 atoms): 76 to 98 s each on 16 vCPUs (Intel Xeon).", "RPBE single point on a slab, with a search for lower electronic states, 2 runs (80 to 83 atoms): 41 to 53 s each on 16 vCPUs (AMD EPYC, Intel Xeon).", "rev-vdW-DF2 force constants of an adsorbate by finite differences in the DFT code (83 atoms): 735 s on 16 vCPUs (Intel Xeon)."]}